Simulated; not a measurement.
{"formula": "La2Pd5Zn3", "space_group": "Ibam", "property": "Bader charges", "method": {"name": "r²SCAN, with Bader's analysis of the density", "program": "our DFT code", "known_error": "In our tests on over 100 crystals, our DFT code's and VASP's mean charges of an element differed by 0.01 e in the median, and by about 0.3 e at most, in perchlorates, where our DFT code's match a calculation with all the electrons."}, "notes": ["Sites are numbered by element in the order of the structure's list, and are given only where an element's atoms differ by 0.05 e or more.", "A Bader charge is not an oxidation state: in a salt it's usually smaller, and in an alloy it also counts how the atoms share the space.", "Our own script averages the atoms' charges, and gives any maximum of the density on a bond between two like atoms of a non-metal or metalloid to those atoms.", "Electrons between the atoms, as in an electride, count as an atom's unless the density has a maximum there."], "structure": {"cell": {"a": 10.111, "b": 13.103, "c": 5.723}, "sites": [["La", "8j", 0.238, 0.1351, 0], ["Pd", "4a", 0, 0, 0.25], ["Pd", "8g", 0, 0.2992, 0.25], ["Pd", "8j", 0.1872, 0.4096, 0], ["Zn", "4b", 0.5, 0, 0.25], ["Zn", "8j", 0.0768, 0.85, 0]], "relaxed_in": "r²SCAN", "starting_structure": "a calculated one from the Alexandria database"}, "values": {"mean_charges_e": {"La": 1.58, "Pd": -0.73, "Zn": 0.16}, "charges_of_unlike_sites_e": {"Pd1": -0.7, "Pd2": -0.66, "Pd3": -0.8, "Zn1": 0.23, "Zn2": 0.12}, "mean_basin_volumes_Å3": {"La": 21.4, "Pd": 20.8, "Zn": 14.3}}, "ground_state": {"method": "r²SCAN", "program": "our DFT code", "energy_above_hull_meV_per_atom": 54, "magnetic_order": "none"}, "run_times": {"this_property": ["Our DFT code, r²SCAN single point with Bader charges (20 atoms, 288 k-points): 44 s on 16 vCPUs (Intel Xeon)."]}}